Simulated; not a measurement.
{"formula": "CaAuSb", "space_group": "P6_3/mmc", "property": "electron–phonon coupling and superconductivity", "method": {"name": "An attempt at harmonic phonons and their coupling to the electrons by linear response in r²SCAN, without spin–orbit coupling", "program": "dft", "known_error": "In our tests, several metals that have been made had an imaginary phonon in PBEsol, and of the 48 that didn't, three had one in r²SCAN."}, "notes": ["The remaining notes are on the crystal's structure and ground state.", "A real form can lie above another if it is made at high pressure or temperature. DFT can also misrank two forms, as r²SCAN puts rutile above anatase, and hcp Co above bcc."], "caution": "The crystal's structure or ground state is in some doubt; see the notes after the results.", "structure": {"cell": {"a": 4.651, "c": 8.211}, "sites": [["Ca", "2a", 0, 0, 0], ["Au", "2c", "1/3", "2/3", 0.25], ["Sb", "2d", "1/3", "2/3", 0.75]], "relaxed_in": "r²SCAN", "starting_structure": "a measured one from the Crystallography Open Database"}, "values": {"electron_phonon_coupling_lambda": null, "superconducting_temperature_K": null}, "ground_state": {"method": "r²SCAN", "program": "dft", "energy_above_hull_meV_per_atom": 6, "magnetic_order": "none"}, "notes_on_the_results": {"notes": ["No value is given. In r²SCAN it has an imaginary harmonic phonon, of 4.6i meV at Γ. The crystal may distort, or be held by its atoms' own motion, or the functional may be wrong. A mode this small can also come from too few k-points. In that phonon, Sb has 61% of the atoms' mean square displacement and Au 30%. That displacement is 100% along c. Of the mean square motion between Sb and its nearest neighbours (Au), nearly all is across the bonds. Spin–orbit coupling is left out, which may matter with Au.", "The remaining notes are on the crystal's structure and ground state.", "Its volume ends 7% larger than in the measured structure from which it began, which is beyond the usual error.", "The crystal lies 6 meV per atom above another structure of this formula, one from OQMD in space group P6_3mc."]}, "run_times": {"this_property": ["r²SCAN single point, 2 runs (6 atoms): 5 s (75 k-points) and 12 s (726 k-points) on 4 vCPUs (AMD EPYC).", "r²SCAN relaxation (6 atoms, 320 k-points, 2 steps): 9 s on 4 vCPUs (AMD EPYC).", "r²SCAN DFPT electron–phonon coupling with its ground state, Boltzmann resistivity and Eliashberg equations, stopped early after an imaginary phonon (6 atoms, 144 k-points, 18-point q-mesh): 94 s on 16 vCPUs (AMD EPYC).", "Together these used 27 vCPU-minutes."]}}